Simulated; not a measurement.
{"formula": "(C4H6O2N2)(C2H2O4)·2H2O", "space_group": "P-1", "property": "effective masses", "method": {"name": "r²SCAN+rVV10 without spin–orbit coupling or phonons, as the bare bands' conductivity masses, averaged over each edge's carriers at 300 K", "program": "The DFT code and BoltzTraP2 26.3.1"}, "notes": ["A carrier's mass is the harmonic mean over directions.", "The distance to the next band is the least at one k-point, among the states within 0.1 eV of the edge.", "A density-of-states mass gives the effective density of states at 300 K, and can lie under the conductivity mass where a band isn't parabolic.", "Values are capped at 50 mₑ. A heavier mass is only rough, and the interpolation's noise can make it far too light.", "Coordinates of k are in the reciprocal axes of the conventional cell.", "The remaining notes are on the crystal's structure and ground state.", "In a crystal of molecules, the gap in r²SCAN+rVV10 was typically 35 to 45% narrower than by G₀W₀ in our tests."], "caution": "Some of these results are doubtful; see the notes after them.", "values": {"electron_mass_mₑ": 15, "electron_masses_by_direction_mₑ": {"at 6° from [11−1]": 8.6, "at 24° from [1−1−1]": 19, "at 17° from [1−11]": 39}, "electron_density_of_states_mass_mₑ": 11, "effective_density_of_conduction_states_at_300_K_per_cm3": 8.8e+20, "conduction_bottom_at": "zone-boundary point k = (0, 0.5, 0)", "distance_to_the_next_conduction_band_eV": 0.85, "hole_mass_mₑ": 15, "hole_masses_by_direction_mₑ": {"at 22° from [1−11]": 7.5, "at 13° from a": 18, "at 16° from [011]": "over 50"}, "hole_density_of_states_mass_mₑ": 16, "effective_density_of_valence_states_at_300_K_per_cm3": 1.7e+21, "valence_top_at": "zone-boundary point k = (0.5, 0.5, 0.5)", "distance_to_the_next_valence_band_eV": 0.12}, "structure": {"cell": {"a": 6.094, "b": 6.064, "c": 7.18, "alpha": 84.91, "beta": 82.35, "gamma": 65.17}, "sites": [["C", "2i", 0.1015, 0.2847, 0.1217], ["C", "2i", 0.1563, 0.6136, 0.9234], ["C", "2i", 0.3982, 0.5999, 0.4486], ["H", "2i", 0.0645, 0.6852, 0.3897], ["H", "2i", 0.099, 0.2802, 0.2745], ["H", "2i", 0.1908, -0.0021, 0.7445], ["H", "2i", 0.1879, 0.0957, 0.0788], ["H", "2i", 0.2944, 0.1893, 0.6563], ["H", "2i", 0.4146, 0.3608, 0.067], ["O", "2i", 0.1454, 0.1693, 0.7043], ["O", "2i", 0.2081, 0.5525, 0.4578], ["O", "2i", 0.288, 0.7194, 0.854], ["O", "2i", 0.4206, 0.7776, 0.3707], ["N", "2i", 0.2397, 0.417, 0.0338]], "relaxed_in": "r²SCAN+rVV10", "starting_structure": "a measured one from the Crystallography Open Database"}, "ground_state": {"method": "r²SCAN+rVV10", "program": "dft", "energy_above_hull_meV_per_atom": 120, "magnetic_order": "none"}, "notes_on_the_results": {"notes": ["Holes, whose edge lies at the zone-boundary point k = (0.5, 0.5, 0.5): 7.49 mₑ at 22° from [1−11], 18.2 at 13° from a and 140 at 16° from [011], with a harmonic mean of 15.3. Their density-of-states mass, with all bands and valleys, is 16.4 mₑ. At the edge's own wavevector, the next band lies 0.31 eV lower. Among the states within 0.1 eV of the edge, that vertical distance falls to about 0.12 eV.", "HSE06 puts the valence top at zone-boundary point k = (0.5, 0, 0.5), so the holes' masses may differ from these.", "The remaining notes are on the crystal's structure and ground state.", "Its volume ends 5% smaller than in the measured structure from which it began. The calculation leaves out thermal and zero-point expansion.", "Another structure of this formula, a measured one (COD 2102809) in space group P2_1/c, made of separate C₆H₁₂O₈N₂ molecules, lies 11 meV per atom below the crystal."], "on_the_method": {"known_error": "We have no test on crystals of molecules or on bands as narrow as its electrons' and holes', whose masses depend strongly on the functional, and whose real carriers often hop as small polarons."}}, "run_times": {"this_property": ["r²SCAN+rVV10 single point with band energies, 5 runs (28 atoms, 48 k-points): from 5 s (bands at 1 k-point) to 14 s (bands at 320 k-points) on 16 vCPUs (AMD EPYC), summing to 54 s.", "BoltzTraP2, band interpolation and Boltzmann transport (28 atoms, 5 bands, 385 irreducible k-points): 4 s on 4 vCPUs (Intel Xeon).", "Together these used 15 vCPU-minutes."]}}